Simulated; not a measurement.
{"formula": "C12H20CuN12Na2O18", "space_group": "P-1", "property": "refractive index and optical absorption", "method": {"name": "r²SCAN+rVV10 by independent particles, moved to HSE06's gap, without excitons, local fields, phonons or spin–orbit coupling", "program": "dft", "known_error": "We have no test on magnets, and in our tests on 54 other crystals with direct gaps over 1.2 eV, it missed the refractive index measured below the gap by 3% on average."}, "notes": ["In a magnet one shift for all transitions is crude, and those within an ion's own shell, which colour many such crystals, are missing. Local fields would lower the index and the absorption most for light polarised perpendicular to its layers. In our tests on four layered semiconductors, that index less the one within the layers was 0.2 to 0.6 too high, so a large birefringence may be half the real one, and a small one many times too small or of the wrong sign.", "The onsets share the error of HSE06's gap. In our tests on nine magnetic oxides of copper, HSE06's gap was always wider than the measured one, by 1.4 eV on average.", "Coordinates of k are in the reciprocal axes of the conventional cell.", "The remaining notes are on the crystal's structure and ground state.", "r²SCAN binds monovalent Cu in oxides too weakly against divalent Cu and the metal, by about 0.1 eV for each Cu atom in our test against measurement. So it makes Cu₂O unstable against CuO and Cu, though the real one is stable.", "Without a U, the gap in r²SCAN+rVV10 of a compound with moments on an open d shell can be several times too narrow.", "r²SCAN+rVV10 can choose the wrong magnetic order, or give one to a crystal that really has none."], "caution": "The crystal's structure or ground state is in some doubt; see the notes after the results.", "structure": {"cell": {"a": 6.538, "b": 10.339, "c": 10.349, "alpha": 61.78, "beta": 82.72, "gamma": 72.6}, "sites": [["Na", "2i", 0.2397, 0.4728, 0.5968], ["Cu", "1a", 0, 0, 0], ["C", "2i", 0.0526, 0.6703, 0.8022], ["C", "2i", 0.1034, 0.0859, 0.1984], ["C", "2i", 0.1012, 0.7091, 0.008], ["C", "2i", 0.3233, 0.9347, 0.6084], ["C", "2i", 0.4711, 0.2685, 0.1898], ["C", "2i", 0.4835, 0.6945, 0.6031], ["O", "2i", 0.004, 0.328, 0.6053], ["O", "2i", 0.0861, 0.5884, 0.7425], ["O", "2i", 0.1823, 0.6575, 0.1307], ["O", "2i", 0.2106, 0.9508, 0.2628], ["O", "2i", 0.2091, 0.0687, 0.5432], ["O", "2i", 0.2801, 0.0076, 0.9141], ["O", "2i", 0.3952, 0.3273, 0.0634], ["O", "2i", 0.4257, 0.2563, 0.8192], ["O", "2i", 0.4876, 0.3873, 0.4569], ["N", "2i", 0.0163, 0.1445, 0.064], ["N", "2i", 0.0647, 0.18, 0.2635], ["N", "2i", 0.1313, 0.6189, 0.9396], ["N", "2i", 0.3601, 0.8418, 0.5417], ["N", "2i", 0.4093, 0.8773, 0.7425], ["N", "2i", 0.4313, 0.3565, 0.2621], ["H", "2i", 0.0629, 0.6958, 0.2998], ["H", "2i", 0.0643, 0.2313, 0.6024], ["H", "2i", 0.1225, 0.1363, 0.3695], ["H", "2i", 0.2292, 0.5076, 0.9895], ["H", "2i", 0.3242, 0.1017, 0.8827], ["H", "2i", 0.2975, 0.8846, 0.4375], ["H", "2i", 0.3328, 0.9653, 0.8414], ["H", "2i", 0.3385, 0.4687, 0.2117], ["H", "2i", 0.4394, 0.2715, 0.9036], ["H", "2i", 0.4303, 0.7952, 0.1968]], "relaxed_in": "r²SCAN+rVV10", "starting_structure": "a measured one from the Crystallography Open Database"}, "values": {"refractive_index_at_long_wavelengths": 1.63, "electronic_permittivity": 2.67, "refractive_index_at_589_nm": 1.65, "refractive_index_at_589_nm_by_polarisation": {"at 26° from a": 1.45, "at 28° from b": 1.74, "at 55° from c": 1.75}, "birefringence_at_long_wavelengths": 0.283, "birefringence_at_589_nm": 0.298, "abbe_number": 50, "onset_of_direct_absorption_at_1_per_μm_eV": 5.04, "onset_above_band_gap_eV": 0.51, "onset_of_direct_absorption_at_10_per_μm_eV": 7.2, "direct_absorption_at_589_nm_per_μm": 0, "efficiency_of_an_ideal_solar_cell_0.5_μm_thick_by_direct_absorption_percent": 0.0}, "ground_state": {"method": "r²SCAN+rVV10", "program": "dft", "energy_above_hull_meV_per_atom": 18, "magnetic_order": "ferromagnetic", "kind_of_order_is_decided_in_this_method": false}, "notes_on_the_results": {"notes": ["Every transition is moved up by 1.91 eV, which makes the least direct gap 4.85 eV, as in HSE06. The band gap in HSE06 is 4.53 eV, and without a phonon or the flip of a spin nothing is absorbed between the two.", "The transition across r²SCAN+rVV10's least direct gap, at a point near k = (0.36, 0.25, 0.25), is forbidden or nearly so: its Kane energy 2|p|²/m is under 0.01 eV. The first transition at that point whose mean Kane energy is 1 eV or more lies 2.45 eV higher.", "Some polarisation reaches 1 per μm at 5.00 eV, and at 5.17 eV all of them do, a spread of 0.17 eV. The first polarisation lies at 46° from c and the last at 36° from a, 76° apart.", "Up to 12 eV, the mean ε₂, smoothed, has peaks of 0.20 at 6.5 eV, 3.5 at 7.4 eV and 5.9 at 8.3 eV.", "The remaining notes are on the crystal's structure and ground state.", "Its volume ends 6% smaller than in the measured structure from which it began. The calculation leaves out thermal and zero-point expansion.", "The magnetic order is undecided, since the lowest states are too close to rank with confidence."]}, "run_times": {"this_property": ["HSE06 single point with band energies (65 atoms, 12 k-points, bands at 5 k-points, spin-polarised): 75 s on 32 vCPUs (AMD EPYC).", "r²SCAN+rVV10 single point with independent-particle optics, 2 runs (65 atoms, 96 k-points, spin-polarised): 4.2 min (1 k-point for the optics, 89 empty bands) and 79 min (149 empty bands) on 16 vCPUs (AMD EPYC).", "Together these used 23 vCPU-hours."]}}